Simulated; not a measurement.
{"formula": "V4Cr3Al", "space_group": "P4/mmm", "property": "electric field gradients and quadrupole couplings", "method": {"name": "r²SCAN", "program": "dft", "known_error": "In our tests on 74 crystals, none a known magnet or with a U, 83 quadrupole couplings lay typically 10% from the measured ones, but small ones can be far off, and in four salts with nearly degenerate d orbitals Fe's Mössbauer splittings were mostly 1.6 to 3 times too large."}, "notes": ["The gradients are for atoms at rest. Vzz is the tensor's principal value of largest size. A coupling is the size of eQVzz/h, for the isotope's tabulated quadrupole moment Q (Stone, IAEA, INDC(NDS)-0833, 2021). A site's number counts its element's sites in the structure's order.", "The gradients are those of the magnetic state, whose order, uneven filling of the orbitals or slight distortion can give a site a gradient or an asymmetry that the structure's symmetry forbids. Where it makes a site's atoms differ, the largest is given. An NQR line leaves out the hyperfine field of that order, which would split it.", "The remaining notes are on the crystal's structure and ground state.", "r²SCAN puts the magnetic metals Cr, Fe and Co too low in energy beside many of their compounds, so one that has been made can seem unstable, most of all where that element is among its competing phases.", "r²SCAN can give a metal moments that are too large, or that the real one lacks, and can choose the wrong order."], "caution": "Some of these results are doubtful; see the notes after them.", "structure": {"cell": {"a": 4.195, "c": 5.926}, "sites": [["V", "4i", 0, 0.5, 0.2369], ["Cr", "1a", 0, 0, 0], ["Cr", "1b", 0, 0, 0.5], ["Cr", "1c", 0.5, 0.5, 0], ["Al", "1d", 0.5, 0.5, 0.5]], "relaxed_in": "r²SCAN", "starting_structure": "a calculated one from the Alexandria database"}, "values": {"sites": {"V": {"Vzz_1e21_V_per_m2": 1.5, "asymmetry": 0.98, "isotope": "51V", "quadrupole_coupling_size_MHz": 1.88, "highest_NQR_line_MHz": 0.362}, "Cr1": {"Vzz_1e21_V_per_m2": 0.18, "asymmetry": 0.0, "isotope": "53Cr", "quadrupole_coupling_size_MHz": 0.665, "highest_NQR_line_MHz": 0.332}, "Cr2": {"Vzz_1e21_V_per_m2": -1.3, "asymmetry": 0.0, "isotope": "53Cr", "quadrupole_coupling_size_MHz": 4.73, "highest_NQR_line_MHz": 2.37}, "Cr3": {"Vzz_1e21_V_per_m2": 3.82, "asymmetry": 0.0, "isotope": "53Cr", "quadrupole_coupling_size_MHz": 13.9, "highest_NQR_line_MHz": 6.93}, "Al": {"Vzz_1e21_V_per_m2": 0.11, "asymmetry": 0.0, "Vzz_axis": "along c", "isotope": "27Al", "quadrupole_coupling_size_MHz": 0.385, "highest_NQR_line_MHz": 0.115}}}, "ground_state": {"method": "r²SCAN", "program": "dft", "energy_above_hull_meV_per_atom": 96, "magnetic_order": "ferrimagnetic"}, "notes_on_the_results": {"notes": ["By Löwdin's projections, Al's p orbital along the axis of Vzz holds 0.92 electrons, and the two across it 0.95 each on average. These counts move charge from anions to cations, so they compare only between sites with like neighbours, and to about 0.03 electron. In our tests an imbalance of under 0.2 electron followed the gradient poorly.", "At V, Cr1, Cr2 and Cr3, a coarser mesh of k-points may change the gradient by up to a quarter, or by 0.04 × 10²¹ V/m² where it is small.", "Where the asymmetry is near 1, Vzz's sign and axis say little."]}, "run_times": {"this_property": ["r²SCAN single point with electric field gradients, 2 runs (8 atoms, spin-polarised): 45 s (1,694 k-points) and 76 s (3,872 k-points) on 16 vCPUs (AMD EPYC).", "r²SCAN single point (8 atoms, 864 k-points, spin-polarised): 1.9 min on 4 vCPUs (AMD EPYC).", "Together these used 40 vCPU-minutes."]}}